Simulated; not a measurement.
{"formula": "InPO4", "space_group": "Cmcm", "property": "electronic permittivity and Born charges", "method": {"name": "HSE06 perturbation theory, with the ions held, on the structure from r²SCAN", "program": "dft", "known_error": "In our tests of HSE06 on 19 crystals without moments, the electronic permittivity was typically 2% from the measured one, and at worst 35% too low."}, "notes": ["The indices and the reflectance, at normal incidence, hold well below the gap and above the vibrations, and the polarisability is by Clausius and Mossotti's relation. A single permittivity is a mean over directions, and the single index and the reflectance follow from the mean electronic permittivity. The principal indices are listed lowest first, and the birefringence is their spread.", "Tensors have x along a and y in the plane of a and b, and a Born tensor is that of the atom at its site's listed position, with a row for each direction of the field. An element's sites are numbered in the structure's order.", "The structure's stability wasn't tested in HSE06.", "The remaining notes are on the crystal's structure and ground state.", "The gap in r²SCAN is typically 20 to 30% too narrow, by our tests."], "structure": {"cell": {"a": 5.334, "b": 8.029, "c": 6.813}, "sites": [["In", "4a", 0, 0, 0], ["P", "4c", 0, 0.3528, 0.25], ["O", "8f", 0, 0.2537, 0.0609], ["O", "8g", 0.2389, 0.4666, 0.25]], "relaxed_in": "r²SCAN", "starting_structure": "a measured one from the Crystallography Open Database"}, "values": {"electronic_permittivity": 2.95, "refractive_index": 1.72, "principal_refractive_indices": [1.704, 1.722, 1.723], "birefringence": 0.019, "reflectance_below_the_gap": 0.07, "electronic_polarisability_Å3_per_formula_unit": 6.85, "electronic_permittivity_tensor": [[2.91, 0, 0], [0, 2.97, 0], [0, 0, 2.97]], "born_charges_e": [{"site": "In", "mean": 3.51, "tensor": [[3.3, 0, 0], [0, 3.54, -0.37], [0, 0.36, 3.68]]}, {"site": "P", "mean": 3.71, "tensor": [[4.13, 0, 0], [0, 3.71, 0], [0, 0, 3.28]]}, {"site": "O1", "mean": -1.68, "tensor": [[-1.15, 0, 0], [0, -2.08, -0.75], [0, -0.67, -1.82]]}, {"site": "O2", "mean": -1.92, "tensor": [[-2.57, -0.83, 0], [-0.86, -1.54, 0], [0, 0, -1.66]]}]}, "measured": ["Measured: refractive index 1.623 (orthorhombic, greatest principal value).", "Measured: refractive index 1.618 (orthorhombic, middle principal value)."], "ground_state": {"method": "r²SCAN", "program": "dft", "energy_above_hull_meV_per_atom": 0, "magnetic_order": "none"}, "run_times": {"this_property": ["HSE06 single point (12 atoms, 3×3×3 k-mesh): 11 s on 16 vCPUs (AMD EPYC).", "HSE06 DFPT permittivity and Born charges with their ground state (12 atoms, 3×3×3 k-mesh, 4×4×4 k-mesh for the field's response in a reduced basis, 18-point k-mesh for the exact exchange in that response): 12 min on 16 vCPUs (AMD EPYC).", "Together these used 3.4 vCPU-hours."]}}